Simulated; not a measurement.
{"formula": "CaFe3(CO3)4", "space_group": "R3", "property": "surface energy and band edges", "of": {"face": "(1 0 -1 1)", "terminations": ["O, with O at 0.37 Å and C at 0.74 Å beneath it as cut", "2 O, with Fe at 0.52 Å beneath it as cut"]}, "method": {"name": "r²SCAN+U (U = 2.5 eV on Fe) on a slab", "program": "dft"}, "notes": ["The cut breaks 8.1 Fe–O (2.10 to 2.14 Å) and 2.7 Ca–O (2.40 Å) bonds per nm², for the two new faces together.", "The slab's two sides differ, so its energy and stress are their means, and any pair of numbers is in the order of the terminations.", "With a U, the d or f electrons at a face may have several states, and no other was sought.", "The slab is bare and stoichiometric. A learned potential (PET-OMat) chose its cut.", "The remaining notes are on the crystal's structure and ground state.", "In our tests on oxides, the gap in r²SCAN with a U missed measured ones by 0.5 eV on average, and was about as often too wide as too narrow.", "r²SCAN+U can choose the wrong magnetic order, or give one to a crystal that really has none.", "With a U, an order of the d orbitals can distort a crystal far more than it really does."], "caution": "Some of these results are doubtful; see the notes after them.", "structure": {"cell": {"a": 9.598, "c": 7.982}, "sites": [["Ca", "3a", 0, 0, 0], ["Fe", "9b", 0.0066, 0.5422, 0.0175], ["C", "3a", 0, 0, 0.519], ["C", "9b", 0.1264, 0.3337, 0.8533], ["O", "9b", 0.0151, 0.6, 0.5403], ["O", "9b", 0.1288, 0.4531, 0.4991], ["O", "9b", 0.1346, 0.1331, 0.5192], ["O", "9b", 0.1405, 0.4733, 0.8568]], "relaxed_in": "r²SCAN+U (U = 2.5 eV on Fe)", "starting_structure": "a calculated one from the Alexandria database", "slab": {"atoms": 120, "thickness_A": 17.3, "surface_cell": {"a": 7.68, "b": 9.6, "gamma": 90.0}}}, "values": {"mean_surface_energy_J_per_m2": null, "ionisation_energy_eV": null, "electron_affinity_eV": null}, "ground_state": {"method": "r²SCAN+U", "program": "dft", "energy_above_hull_meV_per_atom": 18, "magnetic_order": "antiferromagnetic"}, "notes_on_the_results": {"notes": ["Those differ slightly, which adds to the error of any difference between the runs, and can by itself fail a check.", "As cut, the slab has an electric field inside, from a polar cut or from charge that passes between its sides, and it wasn't relaxed. Another termination of this face needn't have one. Such a field tilts a slab's levels, and makes its energy depend on its thickness. So its figures are unreliable, and none is given as a value.", "The remaining notes are on the crystal's structure and ground state.", "The crystal's relaxation began in space group R32 with 20 atoms in the primitive cell, and didn't keep that symmetry."], "on_the_method": {"known_error": "None applies, since it gives no value."}}, "run_times": {"this_property": ["The learned potential PET-OMat, first guess at the structure, which DFT may not use (40 atoms): 14 s on 4 vCPUs (AMD EPYC).", "The learned potential PET-OMat, screening and relaxations of candidate slabs, 7 runs: from 12 s (at most 96 atoms) to 13 min (at most 200 atoms, 8 faces) on 16 vCPUs, summing to 42 min.", "r²SCAN+U single point, 7 runs (spin-polarised): from 32 s (40 atoms, 45 k-points) to 8.7 min (120 atoms, 12 k-points, cell with vacuum) on 16 vCPUs, summing to 24 min.", "r²SCAN+U single point, 3 runs (320 atoms, 4 k-points, spin-polarised, cell with vacuum): 15 to 22 min each on 32 vCPUs, summing to 56 min.", "r²SCAN+U single point, with its SCF unconverged (120 atoms, 12 k-points, spin-polarised, cell with vacuum): 53 min on 16 vCPUs (AMD EPYC).", "r²SCAN+U single point, with its SCF unconverged, 8 runs (spin-polarised, cell with vacuum): from 60 min (240 atoms, 4 k-points) to 6.0 h (320 atoms, 4 k-points) on 32 vCPUs, summing to 19 h.", "r²SCAN+U single point (120 atoms, 12 k-points, spin-polarised, cell with vacuum): 75 min on 32 vCPUs (Intel Xeon).", "r²SCAN+U single point, out of memory, 4 runs (spin-polarised, cell with vacuum): from 21 s (120 atoms, 54 k-points) to 61 s (320 atoms, 4 k-points) on 32 vCPUs, summing to 2.6 min.", "r²SCAN+U single point with band energies, 2 runs (40 atoms, bands at 1 k-point, spin-polarised): 24 s (24 k-points) and 27 s (12 k-points) on 16 vCPUs (Intel Xeon).", "HSE06 single point with band energies (40 atoms, 12 k-points, bands at 5 k-points, spin-polarised): 2.5 min on 16 vCPUs (AMD EPYC).", "Together these used 707 vCPU-hours.", "These runs were for 10 cuts of its faces together."]}}